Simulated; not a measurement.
{"formula": "KFe4HC13O13", "space_group": "Cc", "property": "spin–orbit splittings at the band edges", "method": {"name": "r²SCAN with spin–orbit coupling", "program": "dft", "known_error": "In our tests on 11 semiconductors with no atom heavier than tellurium, r²SCAN's split-off energies were typically 5% under the measured ones (in Carrier and Wei, arXiv:cond-mat/0403409), while its gaps are usually too narrow, and its spin splittings have had only one test against measurement (Sakano et al., arXiv:1205.3005)."}, "notes": ["The bands, and so the gap, were made self-consistent with spin–orbit coupling, with no atom moved.", "Coordinates of k are in the reciprocal axes of the conventional cell.", "The remaining notes are on the crystal's structure and ground state.", "The gap in r²SCAN+rVV10 is typically 20 to 30% too narrow, by our tests."], "caution": "The crystal's structure or ground state is in some doubt; see the notes after the results.", "values": {"r²SCAN_gap_without_the_coupling_eV": 1.76, "r²SCAN_gap_with_the_coupling_eV": 1.75, "valence_top_at": "near k = (0.33, 0.5, 0.33)", "conduction_bottom_at": "zone-boundary point k = (0, 1, 0)", "valence_spin_splitting_meV": 3, "valence_spin_splitting_coefficient_α_eV_Å": "under 0.05", "conduction_spin_splitting_meV": 0, "conduction_spin_splitting_coefficient_α_eV_Å": "under 0.05"}, "structure": {"cell": {"a": 9.152, "b": 13.487, "c": 14.318, "beta": 91.8}, "sites": [["K", "4a", -0.0028, 0.0515, -0.0031], ["Fe", "4a", 0.0164, 0.3746, 0.1344], ["Fe", "4a", 0.1891, 0.2483, 0.2249], ["Fe", "4a", 0.2733, 0.2169, 0.6767], ["Fe", "4a", 0.4643, 0.1743, 0.8056], ["H", "4a", 0.492, 0.0754, 0.7372], ["C", "4a", 0.0415, 0.4136, 0.3832], ["C", "4a", 0.0566, 0.3139, 0.0302], ["C", "4a", 0.1315, 0.1271, 0.6644], ["C", "4a", 0.1621, 0.4576, 0.1255], ["C", "4a", 0.1754, 0.311, 0.7317], ["C", "4a", 0.2596, 0.1625, 0.3086], ["C", "4a", 0.2577, 0.2679, 0.566], ["C", "4a", 0.2792, 0.3471, 0.28], ["C", "4a", 0.2853, 0.1339, 0.8265], ["C", "4a", 0.3175, 0.2283, 0.1371], ["C", "4a", 0.3786, 0.046, 0.59], ["C", "4a", 0.4638, 0.2634, 0.6906], ["C", "4a", 0.4735, 0.2784, 0.8785], ["O", "4a", 0.0317, 0.1576, 0.1746], ["O", "4a", 0.0356, 0.0735, 0.6502], ["O", "4a", 0.0828, 0.2723, 0.9625], ["O", "4a", 0.0866, 0.4746, 0.4319], ["O", "4a", 0.11, 0.3726, 0.7665], ["O", "4a", 0.1852, 0.0996, 0.8628], ["O", "4a", 0.258, 0.3022, 0.4922], ["O", "4a", 0.2562, 0.4878, 0.6132], ["O", "4a", 0.3078, 0.1086, 0.3633], ["O", "4a", 0.2988, 0.0104, 0.0553], ["O", "4a", 0.3461, 0.4087, 0.3174], ["O", "4a", 0.4059, 0.2158, 0.0831], ["O", "4a", 0.4771, 0.3482, 0.9251]], "relaxed_in": "r²SCAN+rVV10", "starting_structure": "a measured one from the Crystallography Open Database"}, "ground_state": {"method": "r²SCAN+rVV10", "program": "dft", "energy_above_hull_meV_per_atom": 396, "magnetic_order": "none"}, "notes_on_the_results": {"notes": ["Without the coupling, neither edge is a threefold level that lies clear of the other bands, so no split-off energy is given.", "Spins at the valence edge: the band's two branches lie 2.9 meV apart. The edge lies 0.138 Å⁻¹ from the zone-boundary point k = (0.5, 0.5, −0.5), where time reversal makes them meet, and under 1 meV higher than the band there. Near that point they have no splitting that is linear in k, or one with a coefficient under 0.05 eV Å. The fit gives about 0.017, which is too small to be resolved here.", "Spins at the conduction edge: the band's two branches lie within 1 meV of each other. Near the zone-boundary point k = (0, 1, 0) they have no splitting that is linear in k, or one with a coefficient under 0.05 eV Å. The fit gives about 0.006, which is too small to be resolved here.", "The remaining notes are on the crystal's structure and ground state.", "Its volume ends 8% smaller than in the measured structure from which it began."]}, "run_times": {"this_property": ["r²SCAN single point, 2 runs (64 atoms): 15 s (16 k-points) and 29 s (48 k-points) on 16 vCPUs (AMD EPYC).", "r²SCAN single point with band energies, 2 runs (64 atoms, 16 k-points): 40 s (bands at 37 k-points) and 59 s (bands at 40 k-points) on 16 vCPUs.", "r²SCAN+SOC single point with band energies (64 atoms, 16 k-points, with a search for the band edges over many further k-points): 5.7 min on 16 vCPUs (AMD EPYC).", "Together these used 2.2 vCPU-hours."]}}